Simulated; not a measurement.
{"formula": "LaAg3Al", "space_group": "I4mm", "property": "electric field gradients and quadrupole couplings", "method": {"name": "r²SCAN", "program": "dft", "known_error": "In our tests on 74 crystals, 83 quadrupole couplings of various elements lay typically 10% from the measured ones, and within 25% four times in five, though small ones can be far off."}, "notes": ["The gradients are for atoms at rest. Vzz is the tensor's principal value of largest size. A coupling is the size of eQVzz/h, for the isotope's tabulated quadrupole moment Q (Stone, IAEA, INDC(NDS)-0833, 2021). A site's number counts its element's sites in the structure's order."], "caution": "Some of these results are doubtful; see the notes after them.", "structure": {"cell": {"a": 4.37, "c": 11.489}, "sites": [["La", "2a", 0, 0, 0], ["Ag", "2a", 0, 0, 0.3957], ["Ag", "4b", 0, 0.5, 0.2416], ["Al", "2a", 0, 0, 0.6191]], "relaxed_in": "r²SCAN", "starting_structure": "a calculated one from the Alexandria database"}, "values": {"sites": {"La": {"Vzz_1e21_V_per_m2": 3.53, "asymmetry": 0.0, "isotope": "139La", "quadrupole_coupling_size_MHz": 17.6, "highest_NQR_line_MHz": 3.77}, "Ag1": {"Vzz_1e21_V_per_m2": -6.44, "asymmetry": 0.0}, "Ag2": {"Vzz_1e21_V_per_m2": -3.14, "asymmetry": 0.24}, "Al": {"Vzz_1e21_V_per_m2": -0.26, "asymmetry": 0.0, "Vzz_axis": "along c (towards a neighbouring Ag)", "isotope": "27Al", "quadrupole_coupling_size_MHz": 0.926, "highest_NQR_line_MHz": 0.278}}}, "ground_state": {"method": "r²SCAN", "program": "dft", "energy_above_hull_meV_per_atom": 86, "magnetic_order": "none"}, "notes_on_the_results": {"notes": ["At Al, a coarser mesh of k-points changes the gradient by 12%.", "By Löwdin's projections, Al's p orbital along the axis of Vzz holds 0.92 electrons, and the two across it 0.87 each on average. These counts move charge from anions to cations, so they compare only between sites with like neighbours, and to about 0.03 electron. In our tests an imbalance of under 0.2 electron followed the gradient poorly.", "At La, Ag1 and Ag2, a coarser mesh of k-points may change the gradient by up to a quarter, or by 0.04 × 10²¹ V/m² where it is small."]}, "run_times": {"this_property": ["r²SCAN single point with electric field gradients (5 atoms, 4,000 k-points): 12 s on 16 vCPUs (AMD EPYC).", "r²SCAN single point with electric field gradients (5 atoms, 1,728 k-points): 25 s on 4 vCPUs (AMD EPYC).", "r²SCAN single point (5 atoms, 864 k-points): 21 s on 4 vCPUs (AMD EPYC).", "Together these used 6.3 vCPU-minutes."]}}